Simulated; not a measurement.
{"formula": "RbNa3Au2Sb2", "space_group": "Pm", "property": "relaxed structure and formation energy", "method": {"name": "r²SCAN+rVV10", "program": "dft"}, "notes": ["A learned potential took the relaxation's first steps, and DFT finished it. No distortion of lower symmetry was looked for, except any that an order of spins or orbitals brings, so the crystal may be unstable against one.", "The values with spin–orbit coupling rest on a further run, with no atom moved. All the others leave it out.", "The hull is built from a list of measured and predicted phases of these elements, in the same method. Most of those were relaxed by a learned potential and then loosely by DFT, which in a few left the potential's cell as it was.", "In our tests the cohesive energies of 22 transition metals missed by 0.4 eV per atom on average, and a compound carries its elements' errors in proportion.", "A label such as Na1 counts that element's sites, in the structure's order.", "The formation energy is relative to bcc Rb, bcc Na, fcc Au and rhombohedral Sb.", "Our list of phases has no other structure of this formula, so none was compared.", "Without spin–orbit coupling, a narrow gap in r²SCAN+rVV10 of a compound of Sb, Te, Hg or Tl can be too wide as well as too narrow."], "caution": "Some of these results are doubtful; see the notes after them.", "structure": {"cell": {"a": 5.839, "b": 5.943, "c": 6.722, "beta": 104.24}, "sites": [["Rb", "1a", 0, 0, 0], ["Na", "1a", 0.3725, 0, 0.6655], ["Na", "1b", 0.0881, 0.5, 0.3214], ["Na", "1b", 0.7158, 0.5, 0.6348], ["Au", "2c", 0.5539, 0.2565, 0.1675], ["Sb", "1a", 0.8099, 0, 0.4642], ["Sb", "1b", 0.29, 0.5, 0.8593]], "relaxed_in": "r²SCAN+rVV10", "before_relaxation": {"source": "a calculated one from the Open Quantum Materials Database", "space_group": "Pm", "cell": {"a": 5.989, "b": 6.159, "c": 6.59, "beta": 105.25}, "sites": [["Rb", "1a", 0, 0, 0], ["Na", "1a", 0.3558, 0, 0.6529], ["Na", "1b", 0.046, 0.5, 0.3149], ["Na", "1b", 0.6829, 0.5, 0.6341], ["Au", "2c", 0.5395, 0.2596, 0.1512], ["Sb", "1a", 0.7875, 0, 0.4544], ["Sb", "1b", 0.2573, 0.5, 0.8445]]}}, "values": {"formation_energy_eV_per_atom": -0.486, "energy_above_hull_meV_per_atom": 39, "cohesive_energy_eV_per_atom": 2.67, "band_gap_eV": 0.58, "gap_is_direct": false, "least_direct_gap_eV": 0.92, "density_g_per_cm3": 5.82, "volume_Å3_per_atom": 28.27, "magnetic_order": "none", "formation_energy_with_spin_orbit_eV_per_atom": -0.48, "band_gap_with_spin_orbit_eV": 0.48, "least_direct_gap_with_spin_orbit_eV": 0.81, "dimensions_of_bonding": 3, "is_polar": true, "nearest_neighbours_Å": {"Au–Sb": 2.66, "Na–Sb": 3.17, "Na–Au": 3.36, "Rb–Au": 3.44}, "neighbours": {"Rb": "4 Au (2 at 3.44 and 2 at 3.50 Å), 6 Na at 3.49 to 3.95 Å and 4 Sb (1 at 3.50, 1 at 3.56 and 2 at 3.66 Å)", "Na1": "4 Sb (1 at 3.17, 1 at 3.23 and 2 at 3.33 Å), 2 Rb at 3.49 and 3.80 Å, 2 Au at 3.62 Å and 4 Na (2 at 3.62 and 2 at 3.88 Å)", "Na2": "4 Au (2 at 3.36 and 2 at 3.46 Å), 4 Na (1 at 3.38, 1 at 3.75 and 2 at 3.88 Å), 4 Sb (1 at 3.52, 1 at 3.58 and 2 at 3.63 Å) and 2 Rb at 3.64 Å", "Na3": "4 Sb (1 at 3.21, 2 at 3.28 and 1 at 3.32 Å), 2 Au at 3.38 Å, 4 Na (1 at 3.38, 2 at 3.62 and 1 at 3.75 Å) and 2 Rb at 3.95 Å", "Au": "2 Sb at 2.66 and 2.68 Å, 2 Au at 2.89 and 3.05 Å, 4 Na at 3.36 to 3.62 Å and 2 Rb at 3.44 and 3.50 Å", "Sb1 and Sb2": "2 Au at 2.66 to 2.68 Å (65 to 70° apart), 6 Na at 3.17 to 3.63 Å and 2 Rb at 3.50 to 3.66 Å"}, "lowest_mixture_of_other_formulas": [{"formula": "Na2AuSb", "space_group": "Cmcm", "share_of_atoms": 0.75, "formation_energy_eV_per_atom": -0.508, "structure_is_from": "the Materials Project"}, {"formula": "Rb2AuSb", "space_group": "Cmcm", "share_of_atoms": 0.25, "formation_energy_eV_per_atom": -0.575, "structure_is_by_analogy": true}], "energy_above_that_mixture_meV_per_atom": 39}, "notes_on_the_results": {"notes": ["With a gap as narrow as this crystal's, r²SCAN+rVV10 can put the wrong valley lowest, as it does in Ge.", "No moments survive from a start with parallel spins.", "The band gap is indirect, from the zone-boundary point k = (0.5, 0, −0.5) to Γ. The least direct gap lies at Γ. Here k is in the reciprocal axes of the conventional cell."], "on_the_method": {"known_error": "On compounds with a large volume per atom in our tests, it missed measured formation enthalpies by 0.06 eV per atom and volumes by 1.7% on average. Its competing phases and elements may have used any of our builds. Put on one zero, their energies agreed within 0.13 meV per atom in nine of ten, but about one magnetic run in fifty ended in another state."}}, "run_times": {"relaxation_and_ground_state": ["The learned potential PET-MAD, first guess at the structure, which DFT may not use (8 atoms): 17 s on 4 vCPUs (Intel Xeon).", "r²SCAN+rVV10 single point, 4 runs (8 atoms): from 15 s (60 k-points) to 37 s (192 k-points) on 4 vCPUs (Intel Xeon), summing to 1.8 min.", "r²SCAN+rVV10 relaxation (8 atoms, 80 k-points, 6 steps): 16 s on 16 vCPUs (Intel Xeon).", "r²SCAN+rVV10 single point with band energies (8 atoms, 120 k-points, bands at 171 k-points): 14 s on 16 vCPUs (Intel Xeon).", "r²SCAN+rVV10 single point with band energies (8 atoms, 120 k-points, bands at 35 k-points): 32 s on 4 vCPUs (Intel Xeon).", "r²SCAN+rVV10+SOC single point with band energies (8 atoms, 60 k-points, bands at 12 k-points): 17 s on 16 vCPUs (Intel Xeon).", "Together these used 23 vCPU-minutes."]}}